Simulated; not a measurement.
{"formula": "Cs3Ce3MnS8", "space_group": "R-3m", "property": "magnetic ground state among collinear orders", "method": {"name": "r²SCAN+rVV10", "program": "dft", "known_error": "On compounds of Ce, Yb and the actinides in our tests, it told rightly whether a magnet has a net moment or is an antiferromagnet in 29 of 41, and gave moments to 30 of 43 that have no magnetic order. Its competing phases and elements may have used any of our builds. Put on one zero, their energies agreed within 0.13 meV per atom in nine of ten, but about one magnetic run in fifty ended in another state."}, "notes": ["The moments are spins alone, and a site's is that within a sphere whose radius is about 0.4 of its atom's shortest bond.", "The polarisation is averaged over about 0.1 eV.", "r²SCAN leaves the 4f electron of trivalent Ce at the Fermi level, which can make an insulator a metal. A partly filled 4f shell has several states in r²SCAN, and a calculation can end in one that is up to 0.1 eV per atom above the lowest.", "Without a U, r²SCAN+rVV10 can turn an insulating sulfide or selenide with moments into a metal, as r²SCAN did GaV₄S₈ in our tests, though most such metals had no gap in HSE06 either.", "r²SCAN+rVV10 can give a metal moments that are too large, or that the real one lacks, and can choose the wrong order.", "The moment on Ce is the spin alone, without the orbital moment, which opposes the spin and is usually larger."], "caution": "Some of these results are doubtful; see the notes after them.", "values": {"magnetic_order": "ferromagnetic", "kind_of_order_is_decided_in_this_method": true, "net_moment_μB_per_formula_unit": 6.0, "magnetisation_T": 0.15, "site_moments_μB": {"Ce": 0.44, "Mn": 4.43}, "spin_polarisation_at_fermi_level_percent": 100, "whole_band_gap_of_the_insulating_spin_eV": 2.03, "list_of_orders": [{"order": "parallel spins", "energy_meV_per_magnetic_atom": 0}, {"order": "spins opposed in 1/3 of the Ce–Ce pairs at 4.05 Å, 1/3 at 8.43 Å and 1/3 of the Ce–Mn pairs at 4.05 Å", "energy_meV_per_magnetic_atom": 8.5}, {"order": "spins opposed in none of the Ce–Ce pairs at 4.05 Å, all at 8.43 Å and all of the Ce–Mn pairs at 4.05 Å", "energy_meV_per_magnetic_atom": 17.6}]}, "structure": {"cell": {"a": 8.105, "c": 24.298}, "sites": [["Cs", "9d", 0.5, 0, 0.5], ["Ce", "9e", 0.5, 0, 0], ["Mn", "3a", 0, 0, 0], ["S", "6c", 0, 0, 0.2712], ["S", "18h", 0.1627, 0.8373, 0.0582]], "relaxed_in": "r²SCAN+rVV10", "starting_structure": "a calculated one from the Alexandria database"}, "ground_state": {"method": "r²SCAN+rVV10", "program": "dft", "energy_above_hull_meV_per_atom": 72}, "notes_on_the_results": {"notes": ["By their coarse meshes of k-points, the list's energies can be several meV off.", "This is the lowest state found from ten collinear starts. The list's distances and energies, per Mn, are from rougher runs with fewer k-points, on the structure relaxed from parallel spins. With the full k-points, and relaxed only where that promised a gain, the best other state lies 9.0 meV per Mn higher. The list leaves out further states, from +17.8 up.", "The ground state's Fermi level lies less than 0.1 eV below a gap of about 0.4 eV, with 2 holes between them for every 15 atoms. It is a half-metal, with its gap in the minority spin."]}}